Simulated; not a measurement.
{"formula": "Sc10PdAg3", "space_group": "P6_3/mmc", "property": "optical response and colour of a metal", "method": {"name": "r²SCAN", "program": "dft", "known_error": "In our tests on 21 metals, its reflectance near 633 nm missed the measured one by 4 percentage points in the median, but by 19 to 28 in copper, TiN and AuAl₂, and in an earlier test by 38 in VN."}, "notes": ["The spectrum is that of independent particles, without local fields or spin–orbit coupling. The free electrons' damping isn't calculated, but taken as 0.1 eV. The transitions between bands are smeared by 0.1 eV, and their lifetimes, which would smooth peaks and dips, are left out.", "A reflectance is a flat surface's at normal incidence, and the colour is that of its mirror reflection in daylight. They and ε are means over polarisations. The film is free-standing and has that mean ε, and the sunlight is AM1.5G. The sphere is far smaller than the wavelength, and a value for a range is a mean over photon energy.", "r²SCAN puts the filled d bands of Ag too high, so any transitions from them begin too low, in a true metal by some tenths of an eV.", "The lowest plasmon is taken as the first energy at which ε₁ rises through zero with an ε₂ under 2, or under 5 if that zero is sharp. The strongest peak of energy loss can lie far higher. Over 8 eV ε₁ often grazes zero, so the plasmon can be many eV wide, and another zero could have counted. Its energy hasn't been tested against measurement."], "structure": {"cell": {"a": 8.855, "c": 8.998}, "sites": [["Sc", "2a", 0, 0, 0], ["Sc", "6h", 0.5428, 0.0856, 0.25], ["Sc", "12k", 0.2056, 0.4112, 0.0558], ["Pd", "2c", "1/3", "2/3", 0.25], ["Ag", "6h", 0.8844, 0.7688, 0.25]], "relaxed_in": "r²SCAN", "starting_structure": "a guess, made by putting other elements into another crystal's structure, and relaxing or resizing it with learned potentials"}, "values": {"unscreened_plasma_energy_of_free_electrons_eV": 1.39, "least_unscreened_plasma_energy_over_polarisations_eV": 0.88, "polarisation_of_plasmon_and_onset": "along c", "lowest_plasmon_eV": 12.22, "interband_onset_eV": null, "reflectance_percent": {"450 nm": 49, "550 nm": 55, "633 nm": 55, "650 nm": 56}, "permittivity_at_633_nm": {"ε1": -2.3, "ε2": 19}, "interband_ε2": {"0.5 eV": 58, "0.75 eV": 49, "1 eV": 36, "1.25 eV": 28, "1.5 eV": 28, "2 eV": 19, "3 eV": 9.7, "5 eV": 5.5}, "plasmonic_quality_−ε1/ε2_at_633_nm": 0.12, "colour_CIELAB": {"L*": 79, "a*": -2, "b*": 6, "C*": 6}, "sunlight_absorbed_by_an_opaque_piece_percent": 43, "daylight_through_a_10_nm_film_percent": 27, "width_of_hyperbolic_range_eV": 0.0, "absorption_of_a_small_sphere_in_water_um2_per_um3": {"400 to 700 nm": 21, "700 to 1350 nm": 5.0}, "mean_interband_ε2_from_800_to_2500_nm": 38}, "ground_state": {"method": "r²SCAN", "program": "dft", "energy_above_hull_meV_per_atom": 0, "magnetic_order": "none"}, "notes_on_the_results": {"notes": ["The free electrons' plasma energy is 1.39 eV (0.9 across c and 2.1 along c). The plasmon is given for light polarised along c, where the crystal conducts best. That polarisation's ε₁ first rises through zero at 0.21 eV, but with an ε₂ of 79 that is too damped to count as a plasmon. The lowest zero that is sharp, or has little loss, is the plasmon at 12.22 eV.", "Up to 8 eV, the mean ε₂ of the transitions between bands has local peaks of 6.0 at 5.3 eV and 6.2 at 7.3 eV. For light polarised along c, the ε₂ of the transitions between bands is already over 1 at 0.3 eV, the lowest energy that is looked at, so no onset is given. A clear window, in which it stays under 1 just above the plasmon, is looked for only where the plasmon lies under 5 eV.", "At 633 nm, depending on the polarisation, it reflects 55% across c and 57% along c, a contrast of 2 points.", "The absorption of a small sphere of it in water has no strong, clear peak between 0.5 and 5 eV, but rises to 64 μm² per μm³ by 5 eV. The sphere's plasmon needs ε₁ near −3.5 and a small ε₂.", "From 6.41 eV to 7.26 eV, ε₁ is negative for one polarisation and positive for another, and that is the widest of several such stretches. But to count as hyperbolic it has to be larger in size than ε₂ in both, and no such range is 0.05 eV wide. Within that stretch it comes nearest at 7.02 eV, where ε is −0.99 + 5.3i across c and 1.1 + 5.7i along c."]}, "run_times": {"this_property": ["r²SCAN single point with independent-particle optics (28 atoms, 5×5×5 k-mesh, 468 bands, k·p interpolation between the k-points): 1.8 min on 16 vCPUs (Intel Xeon)."]}}